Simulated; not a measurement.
{"formula": "BiRuTe", "space_group": "P2_1/c", "property": "orbital make-up of the electronic states", "method": {"name": "r²SCAN, with Löwdin's projections of the states", "program": "our DFT code", "known_error": "In our tests on 61 crystals, our DFT code and VASP agreed within 0.05 eV on a centre and 1 point on a share nine times in ten, but another choice of orbitals often changes a share by 10 to 60% of itself, and typically moves a centre by 0.1 eV, or by 0.3 for an early metal's d and 0.7 for a metal's p."}, "notes": ["Our DFT code projects the states on free atoms' orbitals, made orthogonal by Löwdin's method, and our own script averages over energy, so counts and shares are approximate.", "A shell's centre is the mean energy of the middle 80% of its filled states, over all its element's atoms, and its marks are the means around their 10% and 90% points. Its count includes its share of the bonds, so a formally empty shell has one too.", "Energies are from the valence-band top, and states are counted down to −12 eV, or −17 for Bi 6s, Bi 6p, Te 5s and Te 5p. A shell may have gaps between its marks, so its centre is a mean and needn't be a level. Weight in a distant band can pull a mark far out, and the centre too.", "The shares of the highest filled and the lowest empty state are means over any states that are degenerate with them. Those within 0.3 eV can differ, since a flatter band nearby can outweigh that state.", "The rest of the states lies in shells that aren't named, such as most elements' outer s, or in no orbital, as between the atoms. Most metals' empty p shells aren't projected on, so their neighbours' counts and shares take in part of that weight.", "These states are calculated without spin–orbit coupling, which would split Bi 6p and Te 5p.", "The remaining notes are on the crystal's structure and ground state.", "Without spin–orbit coupling, the gap in r²SCAN of a compound of Pb, Bi or Po can be far wider than the real one, as it is in PbTe and Bi₂Te₃."], "values": {"filled_shells": {"Bi 6s": {"electrons_per_atom": 1.8, "centre_eV": -10.85, "lower_mark_eV": -12.5, "upper_mark_eV": -7.6}, "Bi 6p": {"electrons_per_atom": 3.1, "centre_eV": -2.81, "lower_mark_eV": -6.4, "upper_mark_eV": -0.7}, "Ru 4d": {"electrons_per_atom": 7.5, "centre_eV": -2.12, "lower_mark_eV": -4.6, "upper_mark_eV": -0.7}, "Te 5s": {"electrons_per_atom": 1.7, "centre_eV": -11.93, "lower_mark_eV": -13.0, "upper_mark_eV": -8.0}, "Te 5p": {"electrons_per_atom": 4.0, "centre_eV": -3.83, "lower_mark_eV": -5.8, "upper_mark_eV": -1.2}}, "shares_within_0.3_eV_of_the_valence_band_top_percent": {"Ru 4d": 47, "Bi 6p": 28, "Te 5p": 18, "Te 5s": 1, "Bi 6s": 1, "the rest": 5}, "shares_within_0.3_eV_of_the_conduction_band_bottom_percent": {"Ru 4d": 60, "Te 5p": 14, "Bi 6p": 12, "Bi 6s": 7, "Te 5s": 5, "the rest": 3}, "shares_of_the_highest_filled_state_percent": {"Ru 4d": 36, "Bi 6p": 35, "Te 5p": 22, "Te 5s": 1, "Bi 6s": 1, "the rest": 5}, "shares_of_the_lowest_empty_state_percent": {"Ru 4d": 67, "Te 5s": 8, "Bi 6p": 8, "Te 5p": 7, "Bi 6s": 7, "the rest": 3}}, "structure": {"cell": {"a": 6.806, "b": 6.679, "c": 6.845, "beta": 114.38}, "sites": [["Bi", "4e", 0.1407, 0.143, 0.3797], ["Ru", "4e", 0.286, 0.5067, 0.2963], ["Te", "4e", 0.349, 0.6363, 0.6758]], "relaxed_in": "r²SCAN", "starting_structure": "a calculated one, made by putting other elements into a structure from the Materials Project or the Crystallography Open Database and relaxing it with the learned potential PET-OMat"}, "ground_state": {"method": "r²SCAN", "program": "our DFT code", "energy_above_hull_meV_per_atom": 0, "magnetic_order": "none"}, "run_times": {"this_property": ["Our DFT code, r²SCAN single point with density of states (12 atoms, 5×5×5 k-mesh, 9×9×9 k-mesh for the density of states): 76 s on 16 vCPUs (AMD EPYC)."]}}